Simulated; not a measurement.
{"formula": "AlS", "space_group": "C2/m", "property": "effective masses", "method": {"name": "r²SCAN+rVV10 without spin–orbit coupling or phonons, as the bare bands' conductivity masses, averaged over each edge's carriers at 300 K", "program": "The DFT code and BoltzTraP2 26.3.1", "known_error": "In our tests against HSE06 with spin–orbit coupling, r²SCAN's mean masses were 8% off for the electrons of 12 semiconductors and 13% off for the holes of nine, which were mostly too light."}, "notes": ["The layers lie in the ab plane.", "A carrier's mass is the harmonic mean over directions.", "The distance to the next band is the least at one k-point, among the states within 0.1 eV of the edge.", "Coordinates of k are in the reciprocal axes of the conventional cell.", "The remaining notes are on the crystal's structure and ground state.", "The gap in r²SCAN+rVV10 is typically 20 to 30% too narrow, by our tests."], "caution": "The crystal's structure or ground state is in some doubt; see the notes after the results.", "values": {"electron_mass_mₑ": 0.71, "electron_masses_by_direction_mₑ": {"along b": 0.56, "at 11° from [10−1]": 0.6, "at 26° from [101]": 1.3}, "electron_mass_within_layers_mₑ": 0.63, "electron_density_of_states_mass_mₑ": 2.3, "effective_density_of_conduction_states_at_300_K_per_cm3": 8.8e+19, "conduction_bottom_at": "near k = (0.08, 0, 0.19)", "distance_to_the_next_conduction_band_eV": 1.06, "hole_mass_mₑ": 0.55, "hole_masses_by_direction_mₑ": {"at 14° from a": 0.2, "along b": 3.2, "at 14° from the normal to the ab plane": 4.6}, "hole_mass_within_layers_mₑ": 0.4, "hole_density_of_states_mass_mₑ": 1.5, "effective_density_of_valence_states_at_300_K_per_cm3": 4.6e+19, "valence_top_at": "zone-boundary point k = (1, 0, 0)", "distance_to_the_next_valence_band_eV": 1.5}, "structure": {"cell": {"a": 10.083, "b": 3.593, "c": 5.192, "beta": 107.68}, "sites": [["Al", "4i", 0.1168, 0, 0.4455], ["S", "4i", 0.3308, 0, 0.7878]], "relaxed_in": "r²SCAN+rVV10", "starting_structure": "a calculated one from the Alexandria database"}, "ground_state": {"method": "r²SCAN+rVV10", "program": "dft", "energy_above_hull_meV_per_atom": 99, "magnetic_order": "none"}, "notes_on_the_results": {"notes": ["The remaining notes are on the crystal's structure and ground state.", "The crystal's relaxation moved far from the starting structure.", "Another structure of this formula, one built by analogy with a form of GaS, in space group P6_3/mmc, lies 60 meV per atom below the crystal."]}, "run_times": {"this_property": ["r²SCAN+rVV10 single point with band energies, 6 runs (4 atoms, 120 k-points): from 4 s (bands at 1 k-point) to 13 s (bands at 168 k-points) on 4 vCPUs (Intel Xeon), summing to 43 s.", "BoltzTraP2, band interpolation and Boltzmann transport (4 atoms, 2 bands, 670 irreducible k-points): 11 s on 4 vCPUs (Intel Xeon).", "Together these used 3.6 vCPU-minutes."]}}